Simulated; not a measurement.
{"material": "P6₃/mmc BN(0001) on Fm-3m CoSi₂(111)", "what": "A dielectric film's permittivity, and the inverse capacitance of its ideal interface, calculated in r²SCAN+rVV10", "check_against_measurements": "The interface capacitance from this method failed its check against measurements, so it is only an ideal, abrupt interface's and shouldn't be taken for a real device's. On six measured capacitors it did worse than guessing, being about 60 m²/F too low for two of amorphous Al₂O₃, for which sapphire stood in, and from 7 too low to 9 too high for the others. The permittivities were far better than guessing, but also missed the bars that were set beforehand: the static one through a few crystals with soft modes, and the electronic one narrowly.", "cell": {"method": "Both lattices are from r²SCAN+rVV10 in VASP, and the electrode is strained to fit the film. This is the pair's smallest fit, whose faces needn't be those that would grow. The learned potential PET-MAD, with D3's dispersion, relaxed 32 placings and chose the endings and how the two lie. r²SCAN+rVV10 in our DFT code then relaxed the stack to 0.01 eV/Å, within any symmetry that it nearly had, and with the electrode's last 3 Å held where that potential left it. The DFT runs have no spin. It wasn't searched for unstable modes, and nothing tests whether the two would react.", "film": {"bulk_lattice_lengths_A": [2.502, 2.502, 6.471], "atoms": 112, "thickness_between_outer_atoms_A": 22.9, "plane_at_the_interface_before_relaxing": "7 B and 7 N"}, "electrode": {"bulk_lattice_lengths_A": [5.308, 5.308, 5.308], "atoms": 36, "thickness_between_outer_atoms_A": 10.2, "plane_at_the_interface_before_relaxing": "3 Si", "strain_in_the_plane": "+1.8% and +1.8%"}, "shortest_distance_across": "3.48 Å, from the electrode's Si to the film's N"}, "definitions": "The permittivity is along the film's normal. For a film of thickness t, 1/C per area is t/(ε ε₀) plus this one interface's inverse capacitance, and a capacitor's other interface adds its own. t counts from where the film would begin if all its atoms had the density of its middle, and each Å by which that plane is moved into the film adds 11.29/ε m²/F. A negative value only means that the film acts thinner than t. The added oxide thickness is the same quantity in Å of SiO₂. The electrode's imperfect screening is included. A small part of that, the Fermi level's rise within its bands, was worked out from its levels outside the program. Here t counts from 1.75 Å above the electrode's highest atom. Our DFT code's own output counts t from the input's dielectric_boundary, midway between the two sides, and lacks that small part, so it prints another value.", "with_relaxed_ions": {"method": "r²SCAN+rVV10, on 5×5 k-points with 0.15 eV of Gaussian smearing. A charged sheet over the film draws in 3×10¹² electrons per cm², and the values come from a straight line through the potential's change in the film. The ions relax in its field, at 0 K, with the film free along its normal and in shear but clamped in its plane. Constant forces cancel those that the first relaxation left.", "program": "Our DFT code (PAW, 500 eV)", "known_error": "The permittivity was a median of 4% from measurements at room temperature, on 39 crystals, but four of the five measured above 30 came out 18 to 110% too high. The inverse capacitance failed its check, and in trials on about 40 stacks a thicker film, a tighter relaxation or an electrode's finer k-mesh moved it by up to 0.8 m²/F, but for one that then fell into another structure.", "errors_from_the_lines_bend_and_any_leak_alone": {"permittivity": 0.0009, "inverse_capacitance_m2_per_F": 0.01}, "static_permittivity": 3.25, "inverse_interface_capacitance_m2_per_F": 2.9, "added_oxide_thickness_A": 1.0}, "with_frozen_ions": {"method": "r²SCAN+rVV10, on 5×5 k-points with 0.15 eV of Gaussian smearing. A charged sheet over the film draws in 3×10¹² electrons per cm², and the values come from a straight line through the potential's change in the film. The ions are frozen.", "program": "Our DFT code (PAW, 500 eV)", "known_error": "The permittivity was 5% too high on average, against 36 measured crystals. This inverse capacitance wasn't compared with measurements. A k-mesh twice as fine moved it by up to 0.3 m²/F on ten electrodes. VASP repeated it within 0.5 on five of the six stacks that had a value in both codes.", "errors_from_the_lines_bend_and_any_leak_alone": {"permittivity": 0.0004, "inverse_capacitance_m2_per_F": 0.007}, "electronic_permittivity": 2.73, "inverse_interface_capacitance_m2_per_F": 4.0, "added_oxide_thickness_A": 1.4}, "bulk_crystal": {"method": "The dielectric response of the film's bulk crystal in r²SCAN+rVV10, along the film's normal, at 0 K and in a fixed cell", "program": "our DFT code", "known_error": "Against measurements, the electronic value was 5% too high on average (41 crystals). The static one was a median of 5% off (43), but up to 60% too high where a mode is soft, and over three times too high in rutile.", "pressure_at_this_lattice_GPa": -0.4, "static_permittivity": 3.34, "electronic_permittivity": 2.77}, "structure": {"about": "As relaxed above. The first 112 atoms are the film's.", "cell_in_the_plane_A": [[-1.251, 6.501], [-5.005, -4.334]], "symbols": "B N B N B N B N B N B N B N B N B N B N B N B N B N B N B N B N B N B N B N B N B N B N B N B N B N B N B N B N B N B N B N B N B N B N B N B N B N B N B N B N B N B N B N B N B N B N B N B N B N B N B N B N B N B N B N B N Si Co Si Si Co Si Si Co Si Si Co Si Si Co Si Si Co Si Si Co Si Si Co Si Si Co Si Si Co Si Si Co Si Si Co Si", "positions_A": "-3.78 -0.73 42.53; -2.53 -1.45 42.53; -2.53 -1.45 39.24; -3.78 -0.73 39.24; -3.78 -0.73 35.97; -2.53 -1.45 35.97; -2.53 -1.45 32.70; -3.78 -0.73 32.70; -3.78 -0.73 29.43; -2.53 -1.45 29.43; -2.53 -1.45 26.16; -3.78 -0.73 26.16; -3.78 -0.73 22.89; -2.53 -1.45 22.89; -2.53 -1.46 19.61; -3.78 -0.73 19.62; -5.03 1.43 42.53; -3.78 0.71 42.53; -3.78 0.71 39.24; -5.03 1.43 39.24; -5.03 1.43 35.97; -3.78 0.71 35.97; -3.78 0.71 32.70; -5.03 1.43 32.70; -5.03 1.43 29.43; -3.78 0.71 29.43; -3.78 0.71 26.16; -5.03 1.43 26.16; -5.03 1.43 22.89; -3.78 0.71 22.89; -3.78 0.71 19.61; -5.03 1.43 19.61; -2.53 1.43 42.53; -1.28 0.71 42.53; -1.28 0.71 39.24; -2.53 1.43 39.24; -2.53 1.43 35.97; -1.28 0.71 35.97; -1.28 0.71 32.70; -2.53 1.43 32.70; -2.53 1.43 29.43; -1.28 0.71 29.43; -1.28 0.71 26.16; -2.53 1.43 26.16; -2.53 1.43 22.89; -1.28 0.71 22.89; -1.28 0.71 19.61; -2.53 1.44 19.62; -3.78 3.60 42.53; -2.53 2.88 42.53; -2.53 2.88 39.24; -3.78 3.60 39.24; -3.78 3.60 35.97; -2.53 2.88 35.97; -2.53 2.88 32.70; -3.78 3.60 32.70; -3.78 3.60 29.43; -2.53 2.88 29.43; -2.53 2.88 26.16; -3.78 3.60 26.16; -3.78 3.60 22.89; -2.53 2.88 22.89; -2.53 2.88 19.62; -3.78 3.60 19.61; -5.03 -2.90 42.53; -5.03 2.88 42.53; -5.03 2.88 39.24; -5.03 -2.90 39.24; -5.03 -2.90 35.97; -5.03 2.88 35.97; -5.03 2.88 32.70; -5.03 -2.90 32.70; -5.03 -2.90 29.43; -5.03 2.88 29.43; -5.03 2.88 26.16; -5.03 -2.90 26.16; -5.03 -2.90 22.89; -5.03 2.88 22.89; -5.03 2.88 19.60; -5.03 -2.90 19.61; -1.28 3.60 42.53; -5.03 -1.45 42.53; -5.03 -1.45 39.24; -1.28 3.60 39.24; -1.28 3.60 35.97; -5.03 -1.45 35.97; -5.03 -1.45 32.70; -1.28 3.60 32.70; -1.28 3.60 29.43; -5.03 -1.45 29.43; -5.03 -1.45 26.16; -1.28 3.60 26.16; -1.28 3.60 22.89; -5.03 -1.45 22.89; -5.03 -1.46 19.62; -1.28 3.60 19.64; -1.28 -0.73 42.53; -1.28 5.05 42.53; -1.28 5.05 39.24; -1.28 -0.73 39.24; -1.28 -0.73 35.97; -1.28 5.05 35.97; -1.28 5.05 32.70; -1.28 -0.73 32.70; -1.28 -0.73 29.43; -1.28 5.05 29.43; -1.28 5.05 26.16; -1.28 -0.73 26.16; -1.28 -0.73 22.89; -1.28 5.05 22.89; -1.28 5.05 19.62; -1.28 -0.73 19.62; -4.61 0.71 6.00; -5.03 2.88 6.60; -2.95 2.16 7.32; -5.03 2.88 8.89; -2.95 2.16 9.63; -4.61 0.71 10.32; -2.95 2.16 11.93; -4.62 0.71 12.62; -5.03 2.88 13.36; -4.62 0.71 14.93; -5.03 2.88 15.63; -2.95 2.15 16.23; -0.86 1.43 6.00; -1.28 3.60 6.60; -4.20 -1.45 7.32; -1.28 3.60 8.89; -4.20 -1.45 9.63; -0.86 1.43 10.32; -4.20 -1.45 11.93; -0.86 1.44 12.62; -1.28 3.60 13.37; -0.86 1.44 14.93; -1.28 3.60 15.64; -4.20 -1.45 16.23; -3.36 4.32 6.00; -2.53 -0.01 6.60; -1.70 5.77 7.32; -2.53 -0.01 8.89; -1.70 5.77 9.63; -3.36 4.32 10.32; -1.70 5.77 11.93; -3.36 4.32 12.62; -2.53 -0.01 13.36; -3.36 4.32 14.93; -2.53 -0.01 15.62; -1.70 5.77 16.23"}, "run_times": ["structure search with the learned potential PET-MAD and D3 (148 atoms): 626 s on 16 vCPUs (AMD EPYC).", "r²SCAN+rVV10 relaxation of the stack in our DFT code (148 atoms): 192 s on 16 vCPUs (AMD EPYC).", "r²SCAN+rVV10 gating of the stack with frozen ions in our DFT code (148 atoms): 211 s on 16 vCPUs (AMD EPYC).", "r²SCAN+rVV10 gating of the stack with relaxed ions in our DFT code (148 atoms): 1,213 s on 16 vCPUs (AMD EPYC).", "r²SCAN+rVV10 dielectric response of the bulk crystal in our DFT code (4 atoms): 15 s on 16 vCPUs (AMD EPYC)."]}